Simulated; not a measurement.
{"series": "Grain boundaries in V (bcc): the misorientation of the (310) twin, on other planes through [001]", "what_changes": "the plane's inclination to (310)", "about": "These values are gathered from the members' own records, and the series may have further members that aren't given here. A pair of members is compared in the methods that have both. The methods disagree on it if two put it in opposite orders, each by more than any stated margin, and it's otherwise too close to tell if one is within that margin. Signs are counted likewise. A percentage is null where the mean size is within the margin. Agreement between methods doesn't show that they're right.", "quantities": [{"quantity": "the boundary's energy, in J/m²", "methods_and_checks": ["DFT at 0 K in the DFT code, on the lowest form that a search with potentials found, but for any that was set aside. The parted faces keep the boundary's repeat, with no larger reconstruction, and may keep part of the boundary. This sort missed its lab check, of clean boundaries in metals. The median of three of our higher-energy boundaries stood for a polycrystal. The energies were measured hot, and ours are at 0 K. Works of separation are unchecked."], "members": [{"member": "0°, Σ5 (310)[001] symmetric tilt boundary"}, {"member": "26.6°, Σ5 (110)/(7-10)[001] asymmetric tilt boundary"}, {"member": "45.0°, Σ5 (210)[001] symmetric tilt boundary"}]}, {"quantity": "the work of separation, in J/m²", "methods_and_checks": ["DFT at 0 K in the DFT code, on the lowest form that a search with potentials found, but for any that was set aside. The parted faces keep the boundary's repeat, with no larger reconstruction, and may keep part of the boundary. This sort missed its lab check, of clean boundaries in metals. The median of three of our higher-energy boundaries stood for a polycrystal. The energies were measured hot, and ours are at 0 K. Works of separation are unchecked."], "members": [{"member": "0°, Σ5 (310)[001] symmetric tilt boundary"}, {"member": "26.6°, Σ5 (110)/(7-10)[001] asymmetric tilt boundary"}, {"member": "45.0°, Σ5 (210)[001] symmetric tilt boundary"}]}, {"quantity": "the excess volume, in Å³/Å²", "methods_and_checks": ["DFT at 0 K in the DFT code, on the lowest form that a search with potentials found, but for any that was set aside. The parted faces keep the boundary's repeat, with no larger reconstruction, and may keep part of the boundary. This sort missed its lab check, of clean boundaries in metals. The median of three of our higher-energy boundaries stood for a polycrystal. The energies were measured hot, and ours are at 0 K. Works of separation are unchecked."], "members": [{"member": "0°, Σ5 (310)[001] symmetric tilt boundary"}, {"member": "26.6°, Σ5 (110)/(7-10)[001] asymmetric tilt boundary"}, {"member": "45.0°, Σ5 (210)[001] symmetric tilt boundary"}]}]}